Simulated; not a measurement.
{"material": "amorphous Hf₀.₈Sn₀.₂O₂ on 4H-SiC", "family": "amorphous insulators on GaN and silicon carbide", "design": {"channel": "4H-SiC", "host": "Hf", "guest": "Sn", "share": 0.2, "nitrogen": 0}, "what": "one periodic stack of amorphous Hf₀.₈Sn₀.₂O₂ and 4H-SiC(0001), with two interfaces", "formula": "Hf24Sn6C120H24O72Si120", "method": "Quenched from the melt with the learned potential PET-MAD, and partly relaxed in r²SCAN with the channel's inner planes held. The barriers use this stack's line-up, HSE06 edges for the channel, and dielectric-dependent PBE0 edges for the vibrating glass. The channel is two mirrored halves, whose backs are capped with hydrogen and face each other across a gap.", "check_against_measurements": {"summary": "Barriers for holes were compared with 18 photoemission values from three groups, mostly of simple oxides on GaN. A change of insulator within one group's values was 0.63 eV off, against 1.03 eV for predicting no change, but among the metal oxides alone it was hardly better than predicting no change. Barriers for electrons failed the same check (1.6 eV off, no better than no change), and oxynitrides, the interface's own dipole and the other properties are unchecked.", "properties": {"barrier for holes": {"bar": "missed, with an error in a change of 0.63 eV, where 0.5 was allowed and predicting no change gives 1.03", "least_change_taken_as_resolved": "0.65 eV"}}, "failed": {"barrier for electrons": "an error in a change of 1.63 eV, against a bar of 0.50 and 1.60 for predicting no change"}}, "known_limit": "Against 12 measured cases on GaN and SiC, ten of this method's conduction edges were within about 0.8 eV, as often high as low. MgO's was about 3 eV too low, and that of an oxide of Al and Ti 1.5 eV too high. So a change in the barrier for electrons between insulators was no better than predicting none.", "caveats": ["By our own rule, a cell is partly crystallised if its cations' strongest Bragg peak is over half a perfect crystal's. Glassy ones have 0.15 to 0.4 of it, and some lie between.", "The hybrid's gaps of these glasses can miss those of real films by about 2 eV either way. Silica's is 9.9 eV against a measured 8.9 (Afanas'ev and Stesmans, 2000), and MgO's barriers on GaN are 2.3 eV for holes and 0.1 for electrons, against a measured 1.2 and 2.8 (Supardan and colleagues, 2019)."], "against_photoemission": "This very pair wasn't compared. In the check's HfO₂ on 4H-SiC, the insulator's conduction edge over the channel's valence edge is 0.23 eV above one group's measured value, and the barrier for holes is 0.57 eV above one group's measured value. This design may miss by another amount.", "quench_ps": 13.8, "partly_crystallised": false, "strongest_bragg_peak_of_the_cations": 0.264, "barriers_ev": {"electrons": null, "holes": null}, "r2scan_gap_at_one_k_point_ev": 0.048, "largest_force_left_ev_angstrom": 0.115, "structure_from_learned_potential": {"lattice_angstrom": [[9.228, 5.328, 0.0], [-9.228, 5.328, 0.0], [0.0, 0.0, 43.562]], "sites_fractional": [["Si", 0.0019, 0.5056, 0.6317], ["Si", 0.1675, 0.8352, 0.6293], ["Si", 0.0014, 0.0037, 0.6293], ["Si", 0.1686, 0.336, 0.6289], ["Si", 0.3334, 0.6672, 0.6294], ["Si", 0.3301, 0.1678, 0.6294], ["Si", 0.5015, 0.5052, 0.6279], ["Si", 0.6638, 0.8378, 0.6299], ["Si", 0.5001, 0.0027, 0.6274], ["Si", 0.6621, 0.3364, 0.6309], ["Si", 0.8365, 0.6709, 0.629], ["Si", 0.835, 0.1715, 0.6299], ["C", 0.1676, 0.6682, 0.615], ["C", 0.333, 0.0028, 0.6144], ["C", 0.1666, 0.1693, 0.6142], ["C", 0.3343, 0.5029, 0.6141], ["C", 0.4977, 0.8347, 0.614], ["C", 0.4977, 0.3354, 0.6147], ["C", 0.6692, 0.672, 0.615], ["C", 0.8329, 0.0029, 0.6154], ["C", 0.6675, 0.1716, 0.6153], ["C", 0.8323, 0.5006, 0.6158], ["C", 0.0013, 0.8365, 0.6145], ["C", 0.0016, 0.3381, 0.6158], ["Si", 0.1667, 0.6666, 0.5718], ["Si", 0.3329, 0.0003, 0.5713], ["Si", 0.1667, 0.1671, 0.5713], ["Si", 0.3333, 0.5004, 0.5712], ["Si", 0.4993, 0.8332, 0.5712], ["Si", 0.4996, 0.3335, 0.5715], ["Si", 0.6674, 0.6679, 0.5715], ["Si", 0.8332, 0.0005, 0.5719], ["Si", 0.6671, 0.168, 0.5717], ["Si", 0.8331, 0.4996, 0.5721], ["Si", 0.0001, 0.8337, 0.5714], ["Si", 0.0002, 0.3345, 0.572], ["C", 0.1667, 0.5, 0.557], ["C", 0.3333, 0.8333, 0.557], ["C", 0.1667, 1.0, 0.557], ["C", 0.3333, 0.3333, 0.557], ["C", 0.5, 0.6667, 0.557], ["C", 0.5, 0.1667, 0.557], ["C", 0.6667, 0.5, 0.557], ["C", 0.8333, 0.8333, 0.557], ["C", 0.6667, 1.0, 0.557], ["C", 0.8333, 0.3333, 0.557], ["C", 0.0, 0.6667, 0.557], ["C", 0.0, 0.1667, 0.557], ["Si", 0.1667, 0.5, 0.5135], ["Si", 0.3333, 0.8333, 0.5135], ["Si", 0.1667, 1.0, 0.5135], ["Si", 0.3333, 0.3333, 0.5135], ["Si", 0.5, 0.6667, 0.5135], ["Si", 0.5, 0.1667, 0.5135], ["Si", 0.6667, 0.5, 0.5135], ["Si", 0.8333, 0.8333, 0.5135], ["Si", 0.6667, 1.0, 0.5135], ["Si", 0.8333, 0.3333, 0.5135], ["Si", 0.0, 0.6667, 0.5135], ["Si", 0.0, 0.1667, 0.5135], ["C", 0.1667, 0.6667, 0.499], ["C", 0.3333, 0.0, 0.499], ["C", 0.1667, 0.1667, 0.499], ["C", 0.3333, 0.5, 0.499], ["C", 0.5, 0.8333, 0.499], ["C", 0.5, 0.3333, 0.499], ["C", 0.6667, 0.6667, 0.499], ["C", 0.8333, 0.0, 0.499], ["C", 0.6667, 0.1667, 0.499], ["C", 0.8333, 0.5, 0.499], ["C", 0.0, 0.8333, 0.499], ["C", 0.0, 0.3333, 0.499], ["Si", 0.1667, 0.6667, 0.4557], ["Si", 0.3333, 0.0, 0.4557], ["Si", 0.1667, 0.1667, 0.4557], ["Si", 0.3333, 0.5, 0.4557], ["Si", 0.5, 0.8333, 0.4557], ["Si", 0.5, 0.3333, 0.4557], ["Si", 0.6667, 0.6667, 0.4557], ["Si", 0.8333, 0.0, 0.4557], ["Si", 0.6667, 0.1667, 0.4557], ["Si", 0.8333, 0.5, 0.4557], ["Si", 0.0, 0.8333, 0.4557], ["Si", 0.0, 0.3333, 0.4557], ["C", 1.0, 0.5, 0.4414], ["C", 0.1667, 0.8333, 0.4414], ["C", 0.0, 0.0, 0.4414], ["C", 0.1667, 0.3333, 0.4414], ["C", 0.3333, 0.6667, 0.4414], ["C", 0.3333, 0.1667, 0.4414], ["C", 0.5, 0.5, 0.4414], ["C", 0.6667, 0.8333, 0.4414], ["C", 0.5, 1.0, 0.4414], ["C", 0.6667, 0.3333, 0.4414], ["C", 0.8333, 0.6667, 0.4414], ["C", 0.8333, 0.1667, 0.4414], ["Si", 1.0, 0.5, 0.3979], ["Si", 0.1667, 0.8333, 0.3979], ["Si", 0.0, 0.0, 0.3979], ["Si", 0.1667, 0.3333, 0.3979], ["Si", 0.3333, 0.6667, 0.3979], ["Si", 0.3333, 0.1667, 0.3979], ["Si", 0.5, 0.5, 0.3979], ["Si", 0.6667, 0.8333, 0.3979], ["Si", 0.5, 1.0, 0.3979], ["Si", 0.6667, 0.3333, 0.3979], ["Si", 0.8333, 0.6667, 0.3979], ["Si", 0.8333, 0.1667, 0.3979], ["C", 0.1667, 0.6667, 0.3834], ["C", 0.3333, 0.0, 0.3834], ["C", 0.1667, 0.1667, 0.3834], ["C", 0.3333, 0.5, 0.3834], ["C", 0.5, 0.8333, 0.3834], ["C", 0.5, 0.3333, 0.3834], ["C", 0.6667, 0.6667, 0.3834], ["C", 0.8333, 0.0, 0.3834], ["C", 0.6667, 0.1667, 0.3834], ["C", 0.8333, 0.5, 0.3834], ["C", 0.0, 0.8333, 0.3834], ["C", 0.0, 0.3333, 0.3834], ["H", 0.1667, 0.6667, 0.3588], ["H", 0.3333, 0.0, 0.3588], ["H", 0.1667, 0.1667, 0.3588], ["H", 0.3333, 0.5, 0.3588], ["H", 0.5, 0.8333, 0.3588], ["H", 0.5, 0.3333, 0.3588], ["H", 0.6667, 0.6667, 0.3588], ["H", 0.8333, 0.0, 0.3588], ["H", 0.6667, 0.1667, 0.3588], ["H", 0.8333, 0.5, 0.3588], ["H", 0.0, 0.8333, 0.3588], ["H", 0.0, 0.3333, 0.3588], ["Si", 0.0033, 0.5073, 0.9984], ["Si", 0.1675, 0.8384, 0.0005], ["Si", 0.0018, 0.0028, 0.9992], ["Si", 0.1675, 0.335, 0.9988], ["Si", 0.3334, 0.6701, 0.9995], ["Si", 0.3412, 0.1719, 0.9976], ["Si", 0.4998, 0.5046, 0.9986], ["Si", 0.6711, 0.8374, 0.9982], ["Si", 0.5014, 0.0024, 0.0005], ["Si", 0.6702, 0.339, 0.0001], ["Si", 0.8351, 0.6723, 0.999], ["Si", 0.835, 0.1714, 0.0002], ["C", 0.1691, 0.6713, 0.0147], ["C", 0.3358, 0.0046, 0.0144], ["C", 0.171, 0.1696, 0.013], ["C", 0.333, 0.5027, 0.0143], ["C", 0.5026, 0.8347, 0.0139], ["C", 0.5023, 0.3389, 0.014], ["C", 0.6668, 0.6698, 0.0137], ["C", 0.8351, 0.0035, 0.0145], ["C", 0.6679, 0.1704, 0.0151], ["C", 0.8365, 0.5056, 0.0141], ["C", 0.0007, 0.8368, 0.0151], ["C", 0.0022, 0.3381, 0.0136], ["Si", 0.1669, 0.6672, 0.0575], ["Si", 0.3337, 0.0012, 0.0574], ["Si", 0.1677, 0.1671, 0.0567], ["Si", 0.3332, 0.5004, 0.0573], ["Si", 0.5006, 0.8332, 0.0572], ["Si", 0.5001, 0.3343, 0.0571], ["Si", 0.6666, 0.6672, 0.057], ["Si", 0.8334, 0.0002, 0.0573], ["Si", 0.6669, 0.1673, 0.0577], ["Si", 0.8341, 0.5012, 0.0572], ["Si", 0.9998, 0.8338, 0.0576], ["Si", 0.0005, 0.3344, 0.0571], ["C", 0.1667, 0.5, 0.0721], ["C", 0.3333, 0.8333, 0.0721], ["C", 0.1667, 1.0, 0.0721], ["C", 0.3333, 0.3333, 0.0721], ["C", 0.5, 0.6667, 0.0721], ["C", 0.5, 0.1667, 0.0721], ["C", 0.6667, 0.5, 0.0721], ["C", 0.8333, 0.8333, 0.0721], ["C", 0.6667, 1.0, 0.0721], ["C", 0.8333, 0.3333, 0.0721], ["C", 0.0, 0.6667, 0.0721], ["C", 0.0, 0.1667, 0.0721], ["Si", 0.1667, 0.5, 0.1156], ["Si", 0.3333, 0.8333, 0.1156], ["Si", 0.1667, 1.0, 0.1156], ["Si", 0.3333, 0.3333, 0.1156], ["Si", 0.5, 0.6667, 0.1156], ["Si", 0.5, 0.1667, 0.1156], ["Si", 0.6667, 0.5, 0.1156], ["Si", 0.8333, 0.8333, 0.1156], ["Si", 0.6667, 1.0, 0.1156], ["Si", 0.8333, 0.3333, 0.1156], ["Si", 0.0, 0.6667, 0.1156], ["Si", 0.0, 0.1667, 0.1156], ["C", 0.1667, 0.6667, 0.1301], ["C", 0.3333, 0.0, 0.1301], ["C", 0.1667, 0.1667, 0.1301], ["C", 0.3333, 0.5, 0.1301], ["C", 0.5, 0.8333, 0.1301], ["C", 0.5, 0.3333, 0.1301], ["C", 0.6667, 0.6667, 0.1301], ["C", 0.8333, 0.0, 0.1301], ["C", 0.6667, 0.1667, 0.1301], ["C", 0.8333, 0.5, 0.1301], ["C", 0.0, 0.8333, 0.1301], ["C", 0.0, 0.3333, 0.1301], ["Si", 0.1667, 0.6667, 0.1734], ["Si", 0.3333, 0.0, 0.1734], ["Si", 0.1667, 0.1667, 0.1734], ["Si", 0.3333, 0.5, 0.1734], ["Si", 0.5, 0.8333, 0.1734], ["Si", 0.5, 0.3333, 0.1734], ["Si", 0.6667, 0.6667, 0.1734], ["Si", 0.8333, 0.0, 0.1734], ["Si", 0.6667, 0.1667, 0.1734], ["Si", 0.8333, 0.5, 0.1734], ["Si", 0.0, 0.8333, 0.1734], ["Si", 0.0, 0.3333, 0.1734], ["C", 1.0, 0.5, 0.1877], ["C", 0.1667, 0.8333, 0.1877], ["C", 0.0, 0.0, 0.1877], ["C", 0.1667, 0.3333, 0.1877], ["C", 0.3333, 0.6667, 0.1877], ["C", 0.3333, 0.1667, 0.1877], ["C", 0.5, 0.5, 0.1877], ["C", 0.6667, 0.8333, 0.1877], ["C", 0.5, 1.0, 0.1877], ["C", 0.6667, 0.3333, 0.1877], ["C", 0.8333, 0.6667, 0.1877], ["C", 0.8333, 0.1667, 0.1877], ["Si", 1.0, 0.5, 0.2312], ["Si", 0.1667, 0.8333, 0.2312], ["Si", 0.0, 0.0, 0.2312], ["Si", 0.1667, 0.3333, 0.2312], ["Si", 0.3333, 0.6667, 0.2312], ["Si", 0.3333, 0.1667, 0.2312], ["Si", 0.5, 0.5, 0.2312], ["Si", 0.6667, 0.8333, 0.2312], ["Si", 0.5, 1.0, 0.2312], ["Si", 0.6667, 0.3333, 0.2312], ["Si", 0.8333, 0.6667, 0.2312], ["Si", 0.8333, 0.1667, 0.2312], ["C", 0.1667, 0.6667, 0.2457], ["C", 0.3333, 0.0, 0.2457], ["C", 0.1667, 0.1667, 0.2457], ["C", 0.3333, 0.5, 0.2457], ["C", 0.5, 0.8333, 0.2457], ["C", 0.5, 0.3333, 0.2457], ["C", 0.6667, 0.6667, 0.2457], ["C", 0.8333, 0.0, 0.2457], ["C", 0.6667, 0.1667, 0.2457], ["C", 0.8333, 0.5, 0.2457], ["C", 0.0, 0.8333, 0.2457], ["C", 0.0, 0.3333, 0.2457], ["H", 0.1667, 0.6667, 0.2702], ["H", 0.3333, 0.0, 0.2702], ["H", 0.1667, 0.1667, 0.2702], ["H", 0.3333, 0.5, 0.2702], ["H", 0.5, 0.8333, 0.2702], ["H", 0.5, 0.3333, 0.2702], ["H", 0.6667, 0.6667, 0.2702], ["H", 0.8333, 0.0, 0.2702], ["H", 0.6667, 0.1667, 0.2702], ["H", 0.8333, 0.5, 0.2702], ["H", 0.0, 0.8333, 0.2702], ["H", 0.0, 0.3333, 0.2702], ["Hf", 0.7019, 0.0125, 0.8119], ["O", 0.8417, 0.6686, 0.6667], ["O", 0.3185, 0.7985, 0.7828], ["Sn", 0.1402, 0.6897, 0.9341], ["O", 0.9823, 0.707, 0.9091], ["O", 0.3365, 0.1504, 0.7245], ["Sn", 0.5328, 0.2446, 0.9311], ["Hf", 0.4906, 0.8395, 0.6959], ["O", 0.5146, 0.9372, 0.8332], ["Hf", 0.0319, 0.6868, 0.6982], ["O", 0.8031, 0.1536, 0.8488], ["O", 0.2782, 0.8576, 0.9071], ["O", 0.4836, 0.5093, 0.9613], ["O", 0.3804, 0.4723, 0.8935], ["O", 0.5676, 0.5729, 0.8435], ["O", 0.4049, 0.9491, 0.7189], ["O", 0.197, 0.2222, 0.7829], ["O", 0.4777, 0.522, 0.7811], ["O", 0.8874, 0.0321, 0.7871], ["O", 0.8333, 0.5285, 0.7223], ["Hf", 0.2166, 0.9856, 0.892], ["O", 0.1012, 0.893, 0.7932], ["O", 0.6367, 0.3329, 0.6684], ["O", 0.3236, 0.6642, 0.9614], ["O", 0.6038, 0.8445, 0.7785], ["Hf", 0.399, 0.6546, 0.7705], ["Sn", 0.9161, 0.8637, 0.8153], ["Hf", 0.4753, 0.382, 0.8695], ["O", 0.2494, 0.9598, 0.8476], ["Hf", 0.867, 0.8435, 0.9316], ["O", 0.087, 0.9031, 0.7225], ["Sn", 0.2418, 0.9015, 0.7525], ["O", 0.509, 0.0009, 0.9636], ["O", 0.9325, 0.3115, 0.7448], ["Hf", 0.3877, 0.3087, 0.7579], ["O", 0.0534, 0.048, 0.8381], ["Hf", 0.6769, 0.0331, 0.9365], ["O", 0.6721, 0.4004, 0.8432], ["Hf", 0.1278, 0.4701, 0.867], ["O", 0.9436, 0.4788, 0.8671], ["O", 0.4888, 0.4334, 0.719], ["Hf", 0.824, 0.3446, 0.8306], ["O", 0.3428, 0.6611, 0.6675], ["Hf", 0.6669, 0.5356, 0.8062], ["O", 0.4992, 0.0037, 0.6654], ["Hf", 0.3185, 0.4955, 0.9359], ["Hf", 0.0541, 0.2947, 0.7806], ["O", 0.3749, 0.1888, 0.8972], ["O", 0.6694, 0.9597, 0.7227], ["O", 0.8291, 0.1711, 0.963], ["O", 0.3254, 0.1587, 0.6672], ["Hf", 0.826, 0.1597, 0.7115], ["Hf", 0.3122, 0.8268, 0.8275], ["O", 0.0267, 0.977, 0.8988], ["Hf", 0.7769, 0.8802, 0.7504], ["O", 0.8486, 0.4901, 0.7955], ["O", 0.1652, 0.842, 0.9637], ["Hf", 0.6831, 0.5525, 0.6987], ["Sn", 0.5835, 0.7414, 0.8728], ["O", 0.8328, 0.6892, 0.9623], ["O", 0.0097, 0.526, 0.6688], ["O", 0.0807, 0.2753, 0.88], ["O", 0.7388, 0.7102, 0.8961], ["O", 0.8385, 0.1811, 0.6671], ["O", 0.1739, 0.3398, 0.9613], ["O", 0.9435, 0.0641, 0.7254], ["O", 0.7446, 0.2054, 0.7922], ["O", 0.1864, 0.5558, 0.9094], ["O", 0.2062, 0.488, 0.7714], ["O", 0.6688, 0.2193, 0.7217], ["O", 0.1848, 0.3418, 0.6662], ["O", 0.3611, 0.1785, 0.9603], ["O", 0.7922, 0.9809, 0.9073], ["O", 0.2175, 0.3053, 0.7244], ["O", 0.1532, 0.7018, 0.7319], ["O", 0.7685, 0.8959, 0.8413], ["O", 0.6194, 0.1423, 0.91], ["Hf", 0.9306, 0.0785, 0.8721], ["O", 0.6842, 0.8509, 0.9603], ["O", 0.1641, 0.8295, 0.6663], ["Hf", 0.1314, 0.0945, 0.7039], ["O", 0.7255, 0.7258, 0.7202], ["O", 0.6419, 0.8422, 0.6665], ["O", 0.5959, 0.3713, 0.7715], ["Hf", 0.8196, 0.5835, 0.8809], ["Hf", 0.7788, 0.373, 0.757], ["O", 0.3726, 0.2732, 0.8333], ["O", 0.2711, 0.6399, 0.8423], ["O", 0.6779, 0.3462, 0.9632], ["Hf", 0.4825, 0.1473, 0.6964], ["O", 0.6358, 0.4213, 0.9018], ["O", 0.0116, 0.522, 0.9615], ["O", 0.361, 0.0938, 0.7785], ["O", 0.4142, 0.6592, 0.7242], ["O", 0.7831, 0.7313, 0.7829], ["Hf", 0.338, 0.4727, 0.6966], ["O", 0.0146, 0.0149, 0.6661], ["Sn", 0.2347, 0.0941, 0.8134], ["O", 0.5069, 0.5158, 0.6657], ["O", 0.9932, 0.9956, 0.9624], ["O", 0.0297, 0.3686, 0.8208], ["O", 0.8605, 0.6831, 0.8391]]}, "structure_after_r2scan": {"lattice_angstrom": [[9.228, 5.328, 0.0], [-9.228, 5.328, 0.0], [0.0, 0.0, 43.562]], "sites_fractional": [["Si", 0.0007, 0.5005, 0.6309], ["Si", 0.1657, 0.8308, 0.6297], ["Si", 0.0, 0.9992, 0.6293], ["Si", 0.1675, 0.3324, 0.6288], ["Si", 0.332, 0.6627, 0.6291], ["Si", 0.3292, 0.1636, 0.6296], ["Si", 0.5003, 0.5008, 0.628], ["Si", 0.6633, 0.834, 0.63], ["Si", 0.4991, 0.9978, 0.6277], ["Si", 0.6613, 0.331, 0.6306], ["Si", 0.8349, 0.6661, 0.6293], ["Si", 0.8344, 0.1669, 0.6299], ["C", 0.1663, 0.6647, 0.615], ["C", 0.3319, 0.9985, 0.6149], ["C", 0.1654, 0.1653, 0.6144], ["C", 0.3333, 0.4988, 0.6141], ["C", 0.4969, 0.831, 0.6141], ["C", 0.4967, 0.3314, 0.6149], ["C", 0.668, 0.668, 0.6153], ["C", 0.8321, 0.999, 0.6154], ["C", 0.6664, 0.1667, 0.6155], ["C", 0.8309, 0.4965, 0.6157], ["C", 0.9996, 0.832, 0.6148], ["C", 0.0002, 0.3336, 0.6156], ["Si", 0.1668, 0.6664, 0.5718], ["Si", 0.3329, 0.9997, 0.5716], ["Si", 0.1668, 0.1666, 0.5714], ["Si", 0.3334, 0.5, 0.5712], ["Si", 0.4993, 0.8328, 0.5712], ["Si", 0.4994, 0.3329, 0.5716], ["Si", 0.6675, 0.6675, 0.5717], ["Si", 0.8332, 0.9999, 0.5719], ["Si", 0.6671, 0.1673, 0.5718], ["Si", 0.833, 0.4991, 0.5721], ["Si", 0.0, 0.8331, 0.5716], ["Si", 0.0002, 0.3338, 0.572], ["C", 0.1667, 0.5, 0.557], ["C", 0.3333, 0.8333, 0.557], ["C", 0.1667, 1.0, 0.557], ["C", 0.3333, 0.3333, 0.557], ["C", 0.5, 0.6667, 0.557], ["C", 0.5, 0.1667, 0.557], ["C", 0.6667, 0.5, 0.557], ["C", 0.8333, 0.8333, 0.557], ["C", 0.6667, 1.0, 0.557], ["C", 0.8333, 0.3333, 0.557], ["C", 0.0, 0.6667, 0.557], ["C", 0.0, 0.1667, 0.557], ["Si", 0.1667, 0.5, 0.5135], ["Si", 0.3333, 0.8333, 0.5135], ["Si", 0.1667, 1.0, 0.5135], ["Si", 0.3333, 0.3333, 0.5135], ["Si", 0.5, 0.6667, 0.5135], ["Si", 0.5, 0.1667, 0.5135], ["Si", 0.6667, 0.5, 0.5135], ["Si", 0.8333, 0.8333, 0.5135], ["Si", 0.6667, 1.0, 0.5135], ["Si", 0.8333, 0.3333, 0.5135], ["Si", 0.0, 0.6667, 0.5135], ["Si", 0.0, 0.1667, 0.5135], ["C", 0.1667, 0.6667, 0.499], ["C", 0.3333, 0.0, 0.499], ["C", 0.1667, 0.1667, 0.499], ["C", 0.3333, 0.5, 0.499], ["C", 0.5, 0.8333, 0.499], ["C", 0.5, 0.3333, 0.499], ["C", 0.6667, 0.6667, 0.499], ["C", 0.8333, 0.0, 0.499], ["C", 0.6667, 0.1667, 0.499], ["C", 0.8333, 0.5, 0.499], ["C", 0.0, 0.8333, 0.499], ["C", 0.0, 0.3333, 0.499], ["Si", 0.1667, 0.6667, 0.4557], ["Si", 0.3333, 0.0, 0.4557], ["Si", 0.1667, 0.1667, 0.4557], ["Si", 0.3333, 0.5, 0.4557], ["Si", 0.5, 0.8333, 0.4557], ["Si", 0.5, 0.3333, 0.4557], ["Si", 0.6667, 0.6667, 0.4557], ["Si", 0.8333, 0.0, 0.4557], ["Si", 0.6667, 0.1667, 0.4557], ["Si", 0.8333, 0.5, 0.4557], ["Si", 0.0, 0.8333, 0.4557], ["Si", 0.0, 0.3333, 0.4557], ["C", 1.0, 0.5, 0.4414], ["C", 0.1667, 0.8333, 0.4414], ["C", 0.0, 0.0, 0.4414], ["C", 0.1667, 0.3333, 0.4414], ["C", 0.3333, 0.6667, 0.4414], ["C", 0.3333, 0.1667, 0.4414], ["C", 0.5, 0.5, 0.4414], ["C", 0.6667, 0.8333, 0.4414], ["C", 0.5, 1.0, 0.4414], ["C", 0.6667, 0.3333, 0.4414], ["C", 0.8333, 0.6667, 0.4414], ["C", 0.8333, 0.1667, 0.4414], ["Si", 1.0, 0.5, 0.3979], ["Si", 0.1667, 0.8333, 0.3979], ["Si", 0.0, 0.0, 0.3979], ["Si", 0.1667, 0.3333, 0.3979], ["Si", 0.3333, 0.6667, 0.3979], ["Si", 0.3333, 0.1667, 0.3979], ["Si", 0.5, 0.5, 0.3979], ["Si", 0.6667, 0.8333, 0.3979], ["Si", 0.5, 1.0, 0.3979], ["Si", 0.6667, 0.3333, 0.3979], ["Si", 0.8333, 0.6667, 0.3979], ["Si", 0.8333, 0.1667, 0.3979], ["C", 0.1667, 0.6667, 0.3834], ["C", 0.3333, 0.0, 0.3834], ["C", 0.1667, 0.1667, 0.3834], ["C", 0.3333, 0.5, 0.3834], ["C", 0.5, 0.8333, 0.3834], ["C", 0.5, 0.3333, 0.3834], ["C", 0.6667, 0.6667, 0.3834], ["C", 0.8333, 0.0, 0.3834], ["C", 0.6667, 0.1667, 0.3834], ["C", 0.8333, 0.5, 0.3834], ["C", 0.0, 0.8333, 0.3834], ["C", 0.0, 0.3333, 0.3834], ["H", 0.1667, 0.6667, 0.3588], ["H", 0.3333, 0.0, 0.3588], ["H", 0.1667, 0.1667, 0.3588], ["H", 0.3333, 0.5, 0.3588], ["H", 0.5, 0.8333, 0.3588], ["H", 0.5, 0.3333, 0.3588], ["H", 0.6667, 0.6667, 0.3588], ["H", 0.8333, 0.0, 0.3588], ["H", 0.6667, 0.1667, 0.3588], ["H", 0.8333, 0.5, 0.3588], ["H", 0.0, 0.8333, 0.3588], ["H", 0.0, 0.3333, 0.3588], ["Si", 0.0025, 0.5039, 0.9983], ["Si", 0.167, 0.835, 0.9994], ["Si", 0.0015, 0.0005, 0.9989], ["Si", 0.1673, 0.3324, 0.9988], ["Si", 0.3327, 0.6665, 0.9988], ["Si", 0.3404, 0.1695, 0.9975], ["Si", 0.5001, 0.5024, 0.9985], ["Si", 0.6704, 0.8349, 0.9985], ["Si", 0.5012, 0.0003, 0.0001], ["Si", 0.6692, 0.336, 0.9996], ["Si", 0.8351, 0.6694, 0.9985], ["Si", 0.8347, 0.1688, 0.9998], ["C", 0.1676, 0.6674, 0.0145], ["C", 0.3337, 0.0004, 0.014], ["C", 0.1692, 0.1659, 0.0131], ["C", 0.3316, 0.4994, 0.0143], ["C", 0.5004, 0.8311, 0.0136], ["C", 0.5006, 0.3356, 0.0141], ["C", 0.666, 0.6667, 0.0138], ["C", 0.8336, 0.0004, 0.0146], ["C", 0.6665, 0.167, 0.015], ["C", 0.8345, 0.5016, 0.0139], ["C", 0.9996, 0.8331, 0.0148], ["C", 0.0007, 0.3343, 0.0136], ["Si", 0.1673, 0.6673, 0.0574], ["Si", 0.3337, 0.0008, 0.0572], ["Si", 0.1679, 0.1669, 0.0568], ["Si", 0.3336, 0.5004, 0.0573], ["Si", 0.5005, 0.833, 0.0571], ["Si", 0.5004, 0.3343, 0.0572], ["Si", 0.667, 0.6671, 0.0571], ["Si", 0.8338, 0.0003, 0.0574], ["Si", 0.6671, 0.1673, 0.0576], ["Si", 0.8342, 0.501, 0.0571], ["Si", 0.0003, 0.8338, 0.0574], ["Si", 0.0007, 0.3342, 0.0571], ["C", 0.1667, 0.5, 0.0721], ["C", 0.3333, 0.8333, 0.0721], ["C", 0.1667, 1.0, 0.0721], ["C", 0.3333, 0.3333, 0.0721], ["C", 0.5, 0.6667, 0.0721], ["C", 0.5, 0.1667, 0.0721], ["C", 0.6667, 0.5, 0.0721], ["C", 0.8333, 0.8333, 0.0721], ["C", 0.6667, 1.0, 0.0721], ["C", 0.8333, 0.3333, 0.0721], ["C", 0.0, 0.6667, 0.0721], ["C", 0.0, 0.1667, 0.0721], ["Si", 0.1667, 0.5, 0.1156], ["Si", 0.3333, 0.8333, 0.1156], ["Si", 0.1667, 1.0, 0.1156], ["Si", 0.3333, 0.3333, 0.1156], ["Si", 0.5, 0.6667, 0.1156], ["Si", 0.5, 0.1667, 0.1156], ["Si", 0.6667, 0.5, 0.1156], ["Si", 0.8333, 0.8333, 0.1156], ["Si", 0.6667, 1.0, 0.1156], ["Si", 0.8333, 0.3333, 0.1156], ["Si", 0.0, 0.6667, 0.1156], ["Si", 0.0, 0.1667, 0.1156], ["C", 0.1667, 0.6667, 0.1301], ["C", 0.3333, 0.0, 0.1301], ["C", 0.1667, 0.1667, 0.1301], ["C", 0.3333, 0.5, 0.1301], ["C", 0.5, 0.8333, 0.1301], ["C", 0.5, 0.3333, 0.1301], ["C", 0.6667, 0.6667, 0.1301], ["C", 0.8333, 0.0, 0.1301], ["C", 0.6667, 0.1667, 0.1301], ["C", 0.8333, 0.5, 0.1301], ["C", 0.0, 0.8333, 0.1301], ["C", 0.0, 0.3333, 0.1301], ["Si", 0.1667, 0.6667, 0.1734], ["Si", 0.3333, 0.0, 0.1734], ["Si", 0.1667, 0.1667, 0.1734], ["Si", 0.3333, 0.5, 0.1734], ["Si", 0.5, 0.8333, 0.1734], ["Si", 0.5, 0.3333, 0.1734], ["Si", 0.6667, 0.6667, 0.1734], ["Si", 0.8333, 0.0, 0.1734], ["Si", 0.6667, 0.1667, 0.1734], ["Si", 0.8333, 0.5, 0.1734], ["Si", 0.0, 0.8333, 0.1734], ["Si", 0.0, 0.3333, 0.1734], ["C", 1.0, 0.5, 0.1877], ["C", 0.1667, 0.8333, 0.1877], ["C", 0.0, 0.0, 0.1877], ["C", 0.1667, 0.3333, 0.1877], ["C", 0.3333, 0.6667, 0.1877], ["C", 0.3333, 0.1667, 0.1877], ["C", 0.5, 0.5, 0.1877], ["C", 0.6667, 0.8333, 0.1877], ["C", 0.5, 1.0, 0.1877], ["C", 0.6667, 0.3333, 0.1877], ["C", 0.8333, 0.6667, 0.1877], ["C", 0.8333, 0.1667, 0.1877], ["Si", 1.0, 0.5, 0.2312], ["Si", 0.1667, 0.8333, 0.2312], ["Si", 0.0, 0.0, 0.2312], ["Si", 0.1667, 0.3333, 0.2312], ["Si", 0.3333, 0.6667, 0.2312], ["Si", 0.3333, 0.1667, 0.2312], ["Si", 0.5, 0.5, 0.2312], ["Si", 0.6667, 0.8333, 0.2312], ["Si", 0.5, 1.0, 0.2312], ["Si", 0.6667, 0.3333, 0.2312], ["Si", 0.8333, 0.6667, 0.2312], ["Si", 0.8333, 0.1667, 0.2312], ["C", 0.1667, 0.6667, 0.2457], ["C", 0.3333, 0.0, 0.2457], ["C", 0.1667, 0.1667, 0.2457], ["C", 0.3333, 0.5, 0.2457], ["C", 0.5, 0.8333, 0.2457], ["C", 0.5, 0.3333, 0.2457], ["C", 0.6667, 0.6667, 0.2457], ["C", 0.8333, 0.0, 0.2457], ["C", 0.6667, 0.1667, 0.2457], ["C", 0.8333, 0.5, 0.2457], ["C", 0.0, 0.8333, 0.2457], ["C", 0.0, 0.3333, 0.2457], ["H", 0.1667, 0.6667, 0.2702], ["H", 0.3333, 0.0, 0.2702], ["H", 0.1667, 0.1667, 0.2702], ["H", 0.3333, 0.5, 0.2702], ["H", 0.5, 0.8333, 0.2702], ["H", 0.5, 0.3333, 0.2702], ["H", 0.6667, 0.6667, 0.2702], ["H", 0.8333, 0.0, 0.2702], ["H", 0.6667, 0.1667, 0.2702], ["H", 0.8333, 0.5, 0.2702], ["H", 0.0, 0.8333, 0.2702], ["H", 0.0, 0.3333, 0.2702], ["Hf", 0.6915, 0.9807, 0.8109], ["O", 0.8376, 0.6572, 0.6672], ["O", 0.3134, 0.7697, 0.7818], ["Sn", 0.1455, 0.6739, 0.9339], ["O", 0.9987, 0.6903, 0.9053], ["O", 0.3206, 0.1122, 0.7257], ["Sn", 0.5268, 0.2281, 0.9309], ["Hf", 0.4835, 0.8196, 0.6956], ["O", 0.5041, 0.8966, 0.8328], ["Hf", 0.0266, 0.67, 0.6976], ["O", 0.7935, 0.1206, 0.8479], ["O", 0.2897, 0.8422, 0.9085], ["O", 0.4832, 0.5053, 0.9614], ["O", 0.3746, 0.44, 0.8942], ["O", 0.5585, 0.5426, 0.8432], ["O", 0.402, 0.9308, 0.7188], ["O", 0.1879, 0.1883, 0.7826], ["O", 0.469, 0.4891, 0.7802], ["O", 0.8785, 0.9994, 0.7874], ["O", 0.83, 0.5078, 0.7224], ["Hf", 0.2066, 0.9514, 0.8924], ["O", 0.095, 0.8599, 0.7937], ["O", 0.6364, 0.3241, 0.6683], ["O", 0.32, 0.6541, 0.9608], ["O", 0.5968, 0.8107, 0.7781], ["Hf", 0.392, 0.6255, 0.7697], ["Sn", 0.9078, 0.8317, 0.8145], ["Hf", 0.4676, 0.3503, 0.8688], ["O", 0.2422, 0.9281, 0.8482], ["Hf", 0.8578, 0.837, 0.932], ["O", 0.0706, 0.8745, 0.7239], ["Sn", 0.2386, 0.8784, 0.7518], ["O", 0.5086, 0.9988, 0.9631], ["O", 0.9236, 0.2817, 0.7449], ["Hf", 0.3814, 0.2783, 0.7583], ["O", 0.0441, 0.0143, 0.8381], ["Hf", 0.6756, 0.0255, 0.936], ["O", 0.6608, 0.3681, 0.8426], ["Hf", 0.1159, 0.4418, 0.8664], ["O", 0.9307, 0.4451, 0.8669], ["O", 0.4829, 0.391, 0.7173], ["Hf", 0.8119, 0.3112, 0.83], ["O", 0.3396, 0.6532, 0.6671], ["Hf", 0.6589, 0.5037, 0.8056], ["O", 0.4974, 0.994, 0.666], ["Hf", 0.3173, 0.4807, 0.9348], ["Hf", 0.047, 0.264, 0.7802], ["O", 0.3672, 0.1571, 0.897], ["O", 0.6622, 0.9357, 0.7236], ["O", 0.8268, 0.1633, 0.9627], ["O", 0.324, 0.1524, 0.6676], ["Hf", 0.8167, 0.1331, 0.7111], ["Hf", 0.3018, 0.7958, 0.8264], ["O", 0.0204, 0.956, 0.8998], ["Hf", 0.7698, 0.8513, 0.7493], ["O", 0.8418, 0.4608, 0.7954], ["O", 0.16, 0.8286, 0.9626], ["Hf", 0.6776, 0.5246, 0.6976], ["Sn", 0.5843, 0.7134, 0.8714], ["O", 0.8322, 0.6815, 0.9618], ["O", 0.0066, 0.5147, 0.6681], ["O", 0.0731, 0.2481, 0.8789], ["O", 0.7429, 0.6933, 0.8964], ["O", 0.8374, 0.1707, 0.6673], ["O", 0.1724, 0.3323, 0.9615], ["O", 0.9362, 0.0399, 0.7257], ["O", 0.7323, 0.1731, 0.7917], ["O", 0.1815, 0.5327, 0.9087], ["O", 0.1997, 0.4565, 0.7714], ["O", 0.6632, 0.1979, 0.7209], ["O", 0.1824, 0.337, 0.666], ["O", 0.359, 0.1739, 0.9604], ["O", 0.7837, 0.9642, 0.9068], ["O", 0.2136, 0.2792, 0.7244], ["O", 0.1509, 0.6817, 0.7306], ["O", 0.7586, 0.8626, 0.8411], ["O", 0.624, 0.1372, 0.9095], ["Hf", 0.9246, 0.052, 0.871], ["O", 0.6804, 0.844, 0.9606], ["O", 0.1593, 0.8226, 0.6669], ["Hf", 0.122, 0.0674, 0.7046], ["O", 0.7055, 0.6919, 0.7205], ["O", 0.6417, 0.8361, 0.6667], ["O", 0.5895, 0.3401, 0.7713], ["Hf", 0.8201, 0.5606, 0.881], ["Hf", 0.7754, 0.3495, 0.7562], ["O", 0.3628, 0.2427, 0.8327], ["O", 0.2595, 0.6097, 0.8415], ["O", 0.672, 0.3375, 0.9629], ["Hf", 0.4764, 0.1327, 0.6964], ["O", 0.6305, 0.4016, 0.9013], ["O", 0.0084, 0.5125, 0.9615], ["O", 0.356, 0.0638, 0.7794], ["O", 0.4079, 0.6335, 0.7237], ["O", 0.7748, 0.6988, 0.7823], ["Hf", 0.3347, 0.4482, 0.6968], ["O", 0.01, 0.0045, 0.6662], ["Sn", 0.2259, 0.0615, 0.8136], ["O", 0.5048, 0.5062, 0.666], ["O", 0.9897, 0.9892, 0.9623], ["O", 0.0197, 0.3367, 0.8203], ["O", 0.8512, 0.652, 0.839]]}, "definitions": "The barrier for holes is the channel's valence edge less the insulator's, and that for electrons is the insulator's conduction edge less the channel's. By our own rule, the glass's valence edge passes over one filled level for every 20 anions, which in oxides usually puts it 0.2 to 0.7 eV under the highest, and with nitrogen can put it further. Its conduction edge passes over up to as many empty levels that are spread over fewer than ten atoms.", "notes_on_the_results": {"why_null": "Most of this design's stacks have no gap, so charge can cross their interfaces and pin the line-up. The mean barriers are left null, as are those of each stack with no gap."}, "run_times": ["r²SCAN and HSE06 on the channel's crystal (8 atoms): 8 s on 16 vCPUs (Intel Xeon).", "melt, quench and vibrations of the glass with PET-MAD, 6 runs (105 atoms): 1,996 to 2,386 s each on 4 vCPUs (AMD EPYC).", "r²SCAN relaxation of the glass in the DFT code, 6 runs (105 atoms): 234 to 1,373 s each on 16 vCPUs (Intel Xeon).", "levels of the glass in the DFT code, once with HSE06 and twice with dielectric-dependent PBE0, 6 runs (105 atoms): 673 to 1,485 s each on 16 vCPUs (Intel Xeon).", "melt and quench of the insulator on the channel with PET-MAD, 10 runs (270 atoms): 1,132 to 1,553 s each on 16 vCPUs (AMD EPYC, Intel Xeon).", "r²SCAN relaxation of the stack in the DFT code, 10 runs (366 atoms): 255 to 755 s each on 16 vCPUs (Intel Xeon)."]}